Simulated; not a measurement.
{"formula": "C4H14Ga2N2Se5", "space_group": "C2/c", "property": "Bader charges", "method": {"name": "r²SCAN+rVV10, with Bader's analysis of the density", "program": "our DFT code", "known_error": "In our tests on over 100 crystals, our DFT code's and VASP's mean charges of an element differed by 0.01 e in the median, and by about 0.3 e at most, in perchlorates, where our DFT code's match a calculation with all the electrons."}, "notes": ["Sites are numbered by element in the order of the structure's list, and are given only where an element's atoms differ by 0.05 e or more.", "A Bader charge is not an oxidation state: in a salt it's usually smaller, and in an alloy it also counts how the atoms share the space.", "Our own script averages the atoms' charges, and gives any maximum of the density on a bond between two like atoms of a non-metal or metalloid to those atoms.", "The remaining notes are on the crystal's structure and ground state.", "The gap in r²SCAN+rVV10 is typically 20 to 30% too narrow, by our tests."], "values": {"mean_charges_e": {"N": -1.14, "H": 0.22, "Ga": 1.07, "C": 0.15, "Se": -0.71}, "charges_of_unlike_sites_e": {"H1": 0.06, "H2": 0.02, "H3": 0.03, "H4": 0.46, "H5": 0.05, "H6": 0.45, "H7": 0.46, "C1": 0.29, "C2": 0.01, "Se1": -0.88, "Se2": -0.46, "Se3": -0.88}, "mean_basin_volumes_Å3": {"N": 12.8, "H": 5.3, "Ga": 14.1, "C": 8.2, "Se": 37.0}}, "structure": {"cell": {"a": 11.585, "b": 11.699, "c": 10.92, "beta": 109.26}, "sites": [["N", "8f", 0.2147, 0.0607, 0.1219], ["H", "8f", 0.0682, 0.0826, 0.9508], ["H", "8f", 0.131, 0.2602, 0.8837], ["H", "8f", 0.1414, 0.2755, 0.047], ["H", "8f", 0.1711, 0.0995, 0.1799], ["H", "8f", 0.2116, 0.0587, 0.9295], ["H", "8f", 0.1924, 0.4284, 0.8401], ["H", "8f", 0.1995, 0.0274, 0.6235], ["Ga", "8f", 0.1222, 0.2715, 0.4009], ["C", "8f", 0.1651, 0.1048, 0.9867], ["C", "8f", 0.183, 0.2328, 0.9824], ["Se", "4e", 0, 0.1335, 0.25], ["Se", "8f", 0.0125, 0.4521, 0.3628], ["Se", "8f", 0.1777, 0.2207, 0.6265]], "relaxed_in": "r²SCAN+rVV10", "starting_structure": "a measured one from the Crystallography Open Database"}, "ground_state": {"method": "r²SCAN+rVV10", "program": "our DFT code", "energy_above_hull_meV_per_atom": 8, "magnetic_order": "none"}, "run_times": {"this_property": ["Our DFT code, r²SCAN+rVV10 single point with Bader charges (54 atoms, 64 k-points): 26 s on 16 vCPUs (AMD EPYC)."]}}